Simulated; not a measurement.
{"material": "amorphous SiO₂/largely crystalline HfO₂ with an oxide layer of 75% Zr and 25% Ta", "family": "dipole layers between amorphous silica and largely crystalline hafnia", "design": {"dopant": "Zr", "codopant": "Ta", "share": 25}, "added_cations_1e14_per_cm2": {"Ta": 1.81, "Zr": 5.44}, "method": "Learned potentials made this structure. NEP89 quenched the two films, and PET-MAD relaxed them, and then, with every mass set to 25 u, melted the middle of the stack at 5000 K, held it at 3200 K for 4.5 ps, cooled it to 1400 K in 9 ps and then to 100 K, and relaxed it. r²SCAN at 500 eV (PAW, Γ point, dipole correction) then relaxed it for up to 12 steps, towards 0.12 eV/Å. Atoms tagged 0 stayed where the potentials put them, and those tagged 2 moved as one body. The undoped stacks' and crystalline oxides' values were calculated beforehand in the DFT code, with the same PAW files. A threshold shift is the vacuum step of a blank, which is the same stack with a layer of HfO₂, less this stack's.", "check_against_measurements": "This method missed its check: for six elements, differences between mean shifts were 0.32 V off, where 0.25 was allowed and predicting no change gives 0.44. That supports a large change's direction, and not its size. The other quantities are unchecked. No measured shift was compared for Zr.", "limits": "There is no silicon channel, gate metal or fixed charge, and the layer was put at the interface by hand. The potentials have no explicit long-range electrostatics. PET-MAD's energies favour large dipoles more than r²SCAN's do, so it probably exaggerates differences between layers. The slab's free faces can set its gap. The melt's height is fixed by an assumed volume for each oxide, which the added thickness mostly repeats.", "note": "This is one small glass. Its step scatters from glass to glass by 0.6 to 1.2 V, depending on the layer, so only the mean of many is a prediction. A state's shares are as the DFT code divides it among the atoms, and another division would give other shares.", "zero_of_the_shifts": "The blank only adds HfO₂ to HfO₂, which should shift nothing, yet its vacuum step lies 0.26 ± 0.05 V from that of the stack with no layer, for an unknown cause. So the zero of these shifts is unsure by about that much, and those from the blank were mostly more negative than the measured ones. This layer's mean shift is negative from the blank and positive from the stack with no layer, so the calculation doesn't show which way it moves a threshold.", "threshold_shift_of_all_cells_V": {"mean": -0.126, "standard_error": 0.059, "cells": 127, "mean_from_the_stack_with_no_layer": 0.139}, "r2SCAN": {"vacuum_step_hafnia_less_silica_eV": -1.953, "slab_gap_eV": 4.015, "highest_filled_state_shares": {"Si": 0.0, "O": 0.95, "Hf": 0.05, "Zr": 0.0, "Ta": 0.0}, "lowest_empty_state_shares": {"Si": 0.0, "O": 0.4, "Hf": 0.58, "Zr": 0.0, "Ta": 0.02}, "threshold_shift_V": 0.348, "largest_force_left_eV_per_angstrom": 0.053, "dopants": {"Ta": {"effective_coordination_number": 4.75, "oxygen_bond_angstrom": 1.923, "share_of_its_oxygens_on_Si": 0.0, "share_of_its_oxygens_on_Hf": 0.8}, "Zr": {"effective_coordination_number": 4.51, "oxygen_bond_angstrom": 2.028, "share_of_its_oxygens_on_Si": 0.46, "share_of_its_oxygens_on_Hf": 0.38}}, "Si_O_Si_bridges": 41, "oxygens_on_one_Si": 14, "O_O_bonds": 0}, "structure_from_the_learned_potentials": {"cell_angstrom": [10.5, 10.5, 30.0], "elements": "Si Si O O Si O O Si O Si Si Si O O O O Si Si O O O O Si O O O O O Si O Si O O O O O Si O Si O Si O O O O O O O O O Si O Si Si Si Si O Si O O O O O Si Si O O O O O O Si O Hf O Hf O O O O O O O O O Hf O Hf Hf O O O O O O Hf Hf O Hf Hf O O O O O O Hf Hf O Hf Hf Hf O O Hf O Hf O O Hf O Hf O O Hf Hf O Hf O O O O O O Hf O O O O Hf O Hf O O O O Zr O O Ta Zr O O O O Zr O Ta O Zr O O Zr Zr O O O O O", "tags": "0110000100011010001011010101101001010110101110000001011100011110110101012221211111212112122112121111211222211121222122222222121122211122112211111111111111111111111111111", "positions_angstrom": [[4.136, 7.156, 6.653], [7.358, 10.151, 12.532], [7.71, 2.92, 11.502], [8.192, 3.64, 8.971], [0.783, 10.255, 6.305], [3.46, 0.611, 9.337], [5.888, 6.121, 8.871], [3.974, 6.396, 11.908], [10.328, 5.417, 8.249], [1.398, 2.364, 6.798], [1.23, 7.497, 6.224], [0.44, 6.375, 16.706], [8.345, 9.542, 11.351], [1.045, 3.868, 6.374], [2.633, 2.787, 10.354], [9.166, 0.664, 9.17], [3.33, 0.616, 7.729], [4.938, 7.411, 9.268], [1.521, 6.543, 15.503], [4.761, 0.127, 7.19], [6.087, 2.986, 13.547], [9.209, 5.319, 19.142], [5.347, 4.935, 7.849], [2.964, 0.873, 12.162], [4.253, 4.158, 8.758], [6.351, 9.062, 13.127], [7.31, 9.97, 7.406], [1.17, 6.388, 10.32], [9.224, 8.209, 11.217], [4.71, 5.647, 6.533], [8.737, 3.562, 10.474], [0.608, 2.029, 8.179], [0.932, 1.259, 5.669], [1.08, 0.616, 10.37], [3.703, 7.352, 8.211], [3.692, 5.02, 11.159], [5.804, 9.42, 7.474], [10.253, 4.928, 16.155], [8.982, 5.669, 12.555], [8.168, 1.87, 7.024], [10.496, 1.487, 9.569], [9.794, 10.191, 6.901], [8.394, 0.306, 13.623], [6.382, 0.809, 11.964], [2.518, 6.853, 12.557], [0.265, 6.257, 5.78], [1.03, 7.616, 7.853], [5.348, 8.243, 6.406], [2.071, 10.156, 7.323], [5.714, 8.797, 8.978], [7.937, 3.423, 7.397], [10.107, 2.724, 10.517], [8.584, 0.428, 7.648], [2.6, 1.17, 10.618], [3.952, 3.711, 10.292], [1.064, 6.856, 11.877], [6.418, 3.913, 7.221], [10.377, 4.962, 6.687], [2.784, 7.264, 5.796], [4.416, 7.47, 10.778], [0.239, 8.254, 11.888], [9.026, 5.013, 11.081], [0.548, 3.452, 18.439], [0.256, 6.779, 9.018], [6.287, 2.413, 12.033], [5.172, 2.893, 10.97], [2.973, 2.084, 7.1], [9.513, 7.664, 9.685], [0.846, 8.879, 5.453], [0.158, 5.803, 12.865], [8.918, 4.305, 6.442], [0.541, 9.927, 17.743], [3.629, 0.305, 24.482], [10.248, 7.303, 23.019], [6.115, 2.054, 22.719], [0.645, 5.637, 20.083], [6.112, 5.553, 22.726], [4.782, 7.572, 20.885], [5.929, 2.671, 16.476], [3.03, 2.352, 18.794], [7.439, 4.795, 17.227], [9.96, 7.167, 20.923], [0.863, 9.052, 22.727], [4.018, 8.898, 18.856], [0.861, 5.554, 22.732], [2.451, 4.076, 17.932], [0.555, 0.973, 18.184], [2.336, 2.054, 24.111], [8.264, 8.692, 16.802], [8.877, 3.802, 24.488], [8.838, 2.059, 22.523], [2.231, 7.095, 20.469], [8.383, 2.181, 18.551], [3.591, 2.06, 22.527], [7.524, 3.801, 20.962], [10.248, 3.803, 23.016], [4.183, 1.904, 20.325], [2.371, 4.584, 20.02], [9.235, 3.87, 17.624], [7.888, 1.918, 20.582], [6.113, 9.052, 22.724], [6.412, 7.654, 17.74], [6.103, 5.605, 19.532], [3.589, 9.051, 22.53], [3.626, 3.803, 24.485], [8.835, 5.552, 22.531], [2.334, 5.552, 24.116], [6.035, 9.109, 19.683], [4.779, 10.486, 20.854], [9.028, 9.106, 20.344], [2.334, 9.052, 24.114], [2.978, 8.988, 20.5], [8.877, 0.306, 24.478], [8.876, 7.303, 24.489], [7.584, 9.052, 24.112], [7.417, 7.745, 20.479], [10.252, 0.304, 23.01], [6.436, 3.802, 24.537], [3.586, 5.552, 22.529], [7.585, 2.054, 24.108], [3.626, 7.302, 24.484], [5.001, 0.304, 23.013], [6.438, 0.305, 24.537], [1.186, 3.802, 24.543], [4.033, 5.68, 20.331], [7.583, 5.552, 24.114], [0.034, 3.716, 20.928], [0.859, 1.861, 19.906], [1.188, 0.304, 24.537], [1.186, 7.305, 24.547], [6.435, 7.304, 24.54], [9.972, 9.938, 16.449], [7.342, 10.461, 20.751], [9.899, 0.644, 20.771], [4.998, 3.803, 23.012], [8.838, 9.049, 22.529], [4.671, 3.792, 20.949], [2.273, 0.52, 20.496], [0.864, 2.055, 22.724], [4.998, 7.301, 23.013], [0.608, 1.557, 14.482], [7.89, 5.703, 20.592], [5.702, 5.603, 15.633], [6.042, 1.956, 19.438], [8.442, 7.15, 12.202], [7.569, 7.81, 15.239], [2.522, 1.683, 13.972], [0.108, 9.059, 19.046], [8.229, 4.95, 13.765], [6.714, 1.444, 17.56], [5.821, 7.634, 14.373], [3.488, 0.765, 15.432], [2.281, 3.715, 16.022], [7.911, 9.452, 18.658], [2.426, 3.608, 13.44], [9.324, 0.99, 15.175], [4.07, 5.417, 18.129], [5.911, 5.883, 17.589], [5.057, 6.313, 13.055], [1.356, 4.734, 14.62], [1.932, 9.394, 17.168], [9.756, 7.389, 16.99], [3.817, 9.8, 16.756], [6.908, 4.001, 15.058], [1.229, 5.957, 18.081], [7.611, 0.253, 16.335], [8.589, 2.796, 15.84], [5.476, 0.04, 17.851], [4.495, 8.425, 15.582]]}, "structure_after_r2SCAN": {"cell_angstrom": [10.5, 10.5, 30.0], "elements": "Si Si O O Si O O Si O Si Si Si O O O O Si Si O O O O Si O O O O O Si O Si O O O O O Si O Si O Si O O O O O O O O O Si O Si Si Si Si O Si O O O O O Si Si O O O O O O Si O Hf O Hf O O O O O O O O O Hf O Hf Hf O O O O O O Hf Hf O Hf Hf O O O O O O Hf Hf O Hf Hf Hf O O Hf O Hf O O Hf O Hf O O Hf Hf O Hf O O O O O O Hf O O O O Hf O Hf O O O O Zr O O Ta Zr O O O O Zr O Ta O Zr O O Zr Zr O O O O O", "tags": "0110000100011010001011010101101001010110101110000001011100011110110101012221211111212112122112121111211222211121222122222222121122211122112211111111111111111111111111111", "positions_angstrom": [[4.136, 7.156, 6.653], [7.469, 10.211, 12.406], [7.713, 3.023, 11.495], [8.192, 3.64, 8.971], [0.783, 10.255, 6.305], [3.46, 0.611, 9.337], [5.888, 6.121, 8.871], [4.022, 6.392, 11.867], [10.328, 5.417, 8.249], [1.398, 2.364, 6.798], [1.23, 7.497, 6.224], [0.81, 6.362, 16.479], [8.395, 9.535, 11.231], [1.045, 3.868, 6.374], [2.62, 2.788, 10.34], [9.166, 0.664, 9.17], [3.33, 0.616, 7.729], [4.938, 7.411, 9.268], [1.898, 6.563, 15.298], [4.761, 0.127, 7.19], [6.091, 2.907, 13.501], [9.6, 5.264, 18.891], [5.347, 4.935, 7.849], [3.067, 0.874, 12.13], [4.253, 4.158, 8.758], [6.516, 9.117, 13.07], [7.31, 9.97, 7.406], [1.215, 6.416, 10.293], [9.269, 8.208, 11.183], [4.71, 5.647, 6.533], [8.772, 3.58, 10.452], [0.608, 2.029, 8.179], [0.932, 1.259, 5.669], [1.092, 0.61, 10.379], [3.703, 7.352, 8.211], [3.701, 5.059, 11.076], [5.804, 9.42, 7.474], [10.623, 4.914, 15.907], [9.078, 5.667, 12.491], [8.168, 1.87, 7.024], [10.506, 1.472, 9.568], [9.794, 10.191, 6.901], [8.574, 0.408, 13.395], [6.465, 0.825, 11.815], [2.564, 6.805, 12.553], [0.265, 6.257, 5.78], [1.03, 7.616, 7.853], [5.348, 8.243, 6.406], [2.071, 10.156, 7.323], [5.714, 8.797, 8.978], [7.937, 3.423, 7.397], [10.11, 2.7, 10.528], [8.584, 0.428, 7.648], [2.612, 1.174, 10.613], [3.939, 3.709, 10.276], [1.121, 6.882, 11.841], [6.418, 3.913, 7.221], [10.377, 4.962, 6.687], [2.784, 7.264, 5.796], [4.419, 7.514, 10.777], [0.282, 8.269, 11.866], [9.128, 5.039, 11.01], [0.942, 3.402, 18.144], [0.256, 6.779, 9.018], [6.307, 2.419, 11.963], [5.167, 2.898, 10.94], [2.973, 2.084, 7.1], [9.523, 7.652, 9.664], [0.846, 8.879, 5.453], [0.236, 5.814, 12.815], [8.918, 4.305, 6.442], [0.911, 9.864, 17.432], [4.088, 0.263, 24.213], [10.708, 7.26, 22.75], [6.574, 2.011, 22.45], [1.055, 5.591, 19.822], [6.572, 5.51, 22.457], [5.203, 7.543, 20.614], [6.219, 2.596, 16.376], [3.43, 2.325, 18.532], [7.786, 4.747, 17.004], [10.401, 7.134, 20.659], [1.323, 9.009, 22.457], [4.387, 8.854, 18.609], [1.32, 5.511, 22.463], [2.841, 4.03, 17.644], [0.972, 0.913, 17.877], [2.795, 2.011, 23.842], [8.607, 8.638, 16.565], [9.336, 3.759, 24.218], [9.297, 2.016, 22.254], [2.655, 7.04, 20.226], [8.804, 2.131, 18.323], [4.05, 2.018, 22.258], [7.93, 3.761, 20.736], [10.708, 3.76, 22.747], [4.591, 1.86, 20.062], [2.769, 4.536, 19.738], [9.615, 3.838, 17.365], [8.317, 1.879, 20.351], [6.573, 9.01, 22.454], [6.807, 7.64, 17.552], [6.5, 5.572, 19.309], [4.048, 9.008, 22.261], [4.086, 3.76, 24.216], [9.294, 5.51, 22.261], [2.794, 5.509, 23.846], [6.445, 9.075, 19.451], [5.195, 10.443, 20.598], [9.45, 9.069, 20.077], [2.794, 9.009, 23.845], [3.387, 8.939, 20.262], [9.336, 0.263, 24.208], [9.335, 7.26, 24.22], [8.043, 9.009, 23.842], [7.85, 7.702, 20.225], [10.711, 0.261, 22.741], [6.895, 3.759, 24.267], [4.045, 5.51, 22.26], [8.045, 2.011, 23.838], [4.085, 7.26, 24.215], [5.461, 0.261, 22.743], [6.898, 0.262, 24.268], [1.645, 3.759, 24.274], [4.423, 5.63, 20.081], [8.043, 5.509, 23.845], [0.453, 3.657, 20.654], [1.278, 1.804, 19.593], [1.648, 0.261, 24.268], [1.645, 7.262, 24.277], [6.895, 7.261, 24.27], [10.315, 9.883, 16.166], [7.766, 10.426, 20.525], [10.345, 0.594, 20.502], [5.457, 3.76, 22.742], [9.297, 9.006, 22.259], [5.072, 3.744, 20.683], [2.701, 0.484, 20.222], [1.323, 2.012, 22.454], [5.458, 7.258, 22.744], [0.908, 1.598, 14.366], [8.296, 5.656, 20.35], [5.973, 5.542, 15.466], [6.468, 1.913, 19.23], [8.496, 7.145, 12.177], [7.895, 7.709, 15.038], [2.832, 1.763, 13.938], [0.496, 9.025, 18.76], [8.332, 4.903, 13.663], [7.126, 1.374, 17.368], [6.121, 7.558, 14.191], [3.857, 0.762, 15.322], [2.645, 3.669, 15.721], [8.314, 9.443, 18.419], [2.685, 3.636, 13.175], [9.615, 0.967, 14.939], [4.459, 5.366, 17.898], [6.292, 5.87, 17.387], [5.146, 6.27, 12.969], [1.696, 4.795, 14.35], [2.284, 9.296, 16.858], [10.111, 7.351, 16.776], [4.183, 9.75, 16.58], [7.085, 3.902, 14.932], [1.615, 5.908, 17.83], [7.954, 0.177, 16.097], [8.863, 2.735, 15.653], [5.887, -0.019, 17.682], [4.873, 8.342, 15.458]]}, "run_times": ["melt and quench of 2 cells with the learned potential PET-MAD, 64 runs (169 atoms): 3,575 to 5,745 s each on 4 vCPUs (AMD EPYC).", "r²SCAN relaxation, 128 runs (169 atoms): 101 to 1,097 s each on 16 vCPUs (AMD EPYC, Intel Xeon).", "HSE06 single point, 4 runs (169 atoms): 649 to 826 s each on 16 vCPUs (AMD EPYC, Intel Xeon)."]}